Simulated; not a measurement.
{"formula": "Ta3W", "space_group": "Fm-3m", "property": "dilute substitutional solute", "of": {"solute": "Cu"}, "method": {"name": "r²SCAN supercell, relaxed in a fixed cell and corrected for its strain", "program": "dft", "known_error": "In pure non-magnetic metals, plain r²SCAN missed 22 measured heats of solution by 0.13 eV on average and up to 0.5, 32 changes of volume by 0.6 Å³ and up to 3.8, with transition metals' the worst, and 18 bindings with a vacancy by 0.07 eV and up to 0.2, and all three heats at saturation were 0.3 to 0.7 eV too high; no compound was checked."}, "notes": ["One atom of Cu took the place of one of Ta or W in a supercell of 64 atoms that repeats every 11.3 Å, and the atoms were relaxed in the fixed cell. Each of three unlike sites was calculated.", "No site between the atoms was calculated. Each relaxation kept its starting symmetry, so a lower form with less would have been missed. Zero-point motion and the entropy of vibrations are left out.", "Only the kinds of vacancy beside the solute were calculated, and the host's commonest may be another.", "An element's sites are numbered in the order in which the structure lists them.", "The values leave out spin–orbit coupling."], "caution": "The crystal's structure or ground state is in some doubt; see the notes after the results.", "values": {"replaces": "Ta", "site": ["Ta", "4a", 0, 0, 0], "heat_of_solution_from_its_element_eV": 0.65, "chemical_potential_of_the_replaced_atom_for_that_heat_from_its_element_eV": -0.01, "heat_of_solution_at_saturation_eV": 0.65, "change_of_volume_Å3_per_solute_atom": -4.9, "strongest_binding_with_a_neighbouring_vacancy_eV": 0.49, "that_vacancy_is_of": "W"}, "structure": {"cell": {"a": 6.526}, "sites": [["Ta", "4a", 0, 0, 0], ["Ta", "8c", 0.25, 0.25, 0.25], ["W", "4b", 0.5, 0.5, 0.5]], "relaxed_in": "r²SCAN", "starting_structure": "an ordered model of a disordered alloy, made by putting other elements into a structure from the Materials Project or the Crystallography Open Database and relaxing it with the learned potential PET-OMat"}, "ground_state": {"method": "r²SCAN", "program": "dft", "energy_above_hull_meV_per_atom": 24, "magnetic_order": "none"}, "notes_on_the_results": {"notes": ["Its heat of solution on Ta1 is 0.65 eV, counted from fcc Cu (space group Fm-3m). That is for the growth of the host that favours the solute most, with a chemical potential, counted from the element at 0 K, of −0.01 eV for Ta, in equilibrium with solid Ta₂W from Alexandria. It would be 0.74 eV on W and 1.37 eV on Ta2, in the growth that favours each. None of the compounds of Cu that were calculated would form first in that growth, so the heat at saturation is the same. The higher that is, the less dissolves. The host lies 22 meV per atom above its competing phases, which set the chemical potentials. Its own atoms' are on average that much higher, and one element's may be several times that, which would shift the heats.", "Relaxing moves the nearest atoms: 8 Ta by 0.02 Å inwards on average; 6 W by 0.01 Å inwards on average. By the cell's stress and the host's bulk modulus, each atom of Cu would shrink the crystal by 4.9 Å³, or 28% of a mean atom's volume. For the fixed cell's strain, 0.01 eV has been taken off its energy there. The Cu has next to no moment.", "Its binding energy with a vacancy of W at 3.26 Å is 0.49 eV, so they attract. There the Cu, which is on Ta1, moves 0.06 Å away from the empty site. With other neighbours it is −0.08 eV for Ta2 at 2.83 Å. Each is counted from the solute and the vacancy in cells of their own, with every cell corrected for its strain. A lone vacancy takes 3.75 eV on Ta2 and 3.79 eV on W, in the growth for which the heat of solution is given.", "The remaining notes are on the crystal's structure and ground state.", "The crystal lies 24 meV per atom above another structure of this formula, one from Alexandria in space group Immm."]}, "run_times": {"this_property": ["Choice of a supercell: 2 s on 16 vCPUs (Intel Xeon).", "r²SCAN single point, 3 runs (4 atoms, 2,000 k-points): 4 to 6 s each on 4 vCPUs (AMD EPYC), summing to 15 s.", "r²SCAN single point, 16 runs: from 29 s to 2.4 min (both of those: 63 atoms, 5×5×5 k-mesh) on 16 vCPUs (AMD EPYC), summing to 20 min.", "r²SCAN relaxation in a fixed cell, 14 runs (3×3×3 k-mesh): from 18 s (64 atoms, 3 steps) to 2.1 min (63 atoms, 7 steps) on 16 vCPUs (AMD EPYC), summing to 12 min.", "Together these used 8.6 vCPU-hours.", "Its runs, timed or not, include those on the perfect crystal, but not any shared ones behind its elements' energies and its competing phases."]}}